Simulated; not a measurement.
{"formula": "SrAl2", "space_group": "P4/nmm", "property": "relaxed structure and formation energy", "method": {"name": "r²SCAN", "program": "dft", "known_error": "On alloys and other crystals with few anions or none in our tests, it missed measured formation enthalpies by 0.05 eV per atom and volumes by 1.5% on average. Its competing phases and elements may have used any of our builds. Put on one zero, their energies agreed within 0.13 meV per atom in nine of ten, but about one magnetic run in fifty ended in another state."}, "notes": ["A learned potential took the relaxation's first steps, and DFT finished it. No distortion of lower symmetry was looked for, except any that an order of spins or orbitals brings, so the crystal may be unstable against one.", "The hull is built from a list of measured and predicted phases of these elements, in the same method. Most of those were relaxed by a learned potential and then loosely by DFT, which in a few left the potential's cell as it was.", "The states at the Fermi level are averaged over about 0.1 eV.", "A label such as Al1 counts that element's sites, in the structure's order.", "The formation energy is relative to fcc Sr (ferromagnetic in r²SCAN, unlike the real metal; the moments lower that metal by about 8 meV per Sr atom) and fcc Al.", "The relaxed crystal is itself among the listed phases, one from the Materials Project."], "values": {"formation_energy_eV_per_atom": -0.283, "energy_above_hull_meV_per_atom": 17, "cohesive_energy_eV_per_atom": 3.28, "band_gap_eV": 0.0, "states_at_fermi_level_per_eV_per_atom": 0.19, "unenhanced_sommerfeld_coefficient_mJ_per_K2_per_mol_of_atoms": 0.44, "density_g_per_cm3": 2.98, "volume_Å3_per_atom": 26.26, "magnetic_order": "none", "dimensions_of_bonding": 3, "is_polar": false, "nearest_neighbours_Å": {"Al–Al": 2.75, "Sr–Al": 3.31}, "neighbours": {"Sr": "10 Al at 3.31 to 4.15 Å and 4 Sr at 4.20 Å", "Al1": "8 Al (4 at 2.75 and 4 at 3.16 Å) and 4 Sr at 3.40 Å [distorted cuboctahedron]", "Al2": "4 Al at 2.75 Å and 5 Sr (4 at 3.31 and 1 at 3.72 Å)"}, "lowest_mixture_of_other_formulas": [{"formula": "Sr5Al9", "space_group": "R-3m", "share_of_atoms": 0.849, "formation_energy_eV_per_atom": -0.297, "structure_is_from": "the Materials Project"}, {"formula": "SrAl4", "space_group": "I4/mmm", "share_of_atoms": 0.151, "formation_energy_eV_per_atom": -0.26, "structure_is_from": "the Materials Project"}], "energy_above_that_mixture_meV_per_atom": 8}, "measured": ["Measured on Al2Sr (orthorhombic, Imma): density 3.12 g/cm³."], "structure": {"origin_choice": 2, "cell": {"a": 4.474, "c": 7.87}, "sites": [["Sr", "2c", 0.25, 0.25, 0.3246], ["Al", "2a", 0.75, 0.25, 0], ["Al", "2c", 0.25, 0.25, 0.7973]], "relaxed_in": "r²SCAN", "before_relaxation": {"source": "a calculated one from the Alexandria database", "space_group": "P4/nmm", "origin_choice": 2, "cell": {"a": 4.479, "c": 7.879}, "sites": [["Sr", "2c", 0.25, 0.25, 0.3257], ["Al", "2a", 0.75, 0.25, 0], ["Al", "2c", 0.25, 0.25, 0.7952]]}}, "notes_on_the_results": {"notes": ["The crystal lies 17 meV per atom above another structure of this formula, one from the Materials Project in space group Imma. That structure has a formation energy of −0.300 eV per atom and 25.1 Å³ per atom, and is listed with 6 atoms in its primitive cell. On its own mesh of k-points, that structure's gap is zero in r²SCAN. The Materials Project or the COD lists a sample in that space group.", "No moments survive from a start with parallel spins.", "It has no gap, as the valence and conduction bands overlap, by at least 0.37 eV."]}, "run_times": {"relaxation_and_ground_state": ["The learned potential PET-MAD, first guess at the structure, which DFT may not use (6 atoms): 11 s on 4 vCPUs (AMD EPYC).", "r²SCAN single point, 4 runs (6 atoms): from 5 s (192 k-points, light settings) to 8 s (576 k-points) on 4 vCPUs (Intel Xeon), summing to 28 s.", "r²SCAN relaxation (6 atoms, 294 k-points, 4 steps): 9 s on 4 vCPUs (Intel Xeon).", "r²SCAN single point with band energies, 3 runs (6 atoms, 294 k-points): from 7 s (bands at 148 k-points) to 10 s (bands at 27 k-points) on 4 vCPUs (Intel Xeon), summing to 24 s.", "r²SCAN single point with band energies (6 atoms, 294 k-points, bands at 419 k-points): 9 s on 16 vCPUs (Intel Xeon).", "Together these used 7.2 vCPU-minutes."]}}